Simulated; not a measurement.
{"formula": "FeGeMoO6", "space_group": "P4_2nm", "property": "relaxed structure and formation energy", "method": {"name": "r²SCAN+U (U = 2.5 eV on Fe and 2.7 eV on Mo)", "program": "dft", "known_error": "On oxides and halides with a U in our tests, it missed measured formation enthalpies by 0.03 eV per atom and volumes by 1% on average. Its competing phases and elements may have used one too. Put on one zero, their energies agreed within 0.13 meV per atom in nine of ten, but about one magnetic run in fifty ended in another state."}, "notes": ["A learned potential took the relaxation's first steps, and DFT finished it. No distortion of lower symmetry was looked for, except any that an order of spins or orbitals brings, so the crystal may be unstable against one.", "The hull is built from a list of measured and predicted phases of these elements, in the same method. Most of those were relaxed by a learned potential and then loosely by DFT, which in a few left the potential's cell as it was.", "The energies of the metals with a U, and of O₂, F₂ and Cl₂, each have a shift that is fitted to measured formation enthalpies.", "A label such as O1 counts that element's sites, in the structure's order.", "Our list of phases has no other structure of this formula, so none was compared.", "Its gap is called direct or indirect in the zone of the magnetic cell, which is twice as large as the crystal's primitive cell and folds its bands.", "The gap in r²SCAN+U may be too narrow, but a U on Mo or W can also open a gap in a crystal that is really a metal.", "r²SCAN+U can choose the wrong magnetic order, or give one to a crystal that really has none."], "caution": "Some of these results are doubtful; see the notes after them.", "structure": {"cell": {"a": 4.528, "c": 9.044}, "sites": [["Fe", "2a", 0, 0, 0], ["Ge", "2a", 0, 0, 0.3373], ["Mo", "2a", 0, 0, 0.6698], ["O", "4c", 0.1897, 0.1897, 0.4991], ["O", "4c", 0.1987, 0.1987, 0.1801], ["O", "4c", 0.2066, 0.2066, 0.836]], "relaxed_in": "r²SCAN+U (U = 2.5 eV on Fe and 2.7 eV on Mo)", "before_relaxation": {"source": "a calculated one from the Alexandria database", "space_group": "P4_2nm", "cell": {"a": 4.591, "c": 9.191}, "sites": [["Fe", "2a", 0, 0, 0], ["Ge", "2a", 0, 0, 0.3351], ["Mo", "2a", 0, 0, 0.6672], ["O", "4c", 0.1903, 0.1903, 0.4962], ["O", "4c", 0.1961, 0.1961, 0.176], ["O", "4c", 0.2041, 0.2041, 0.8342]]}}, "values": {"formation_energy_eV_per_atom": -1.867, "energy_above_hull_meV_per_atom": 13, "band_gap_eV": 1.96, "gap_is_direct": true, "least_direct_gap_eV": 1.96, "density_g_per_cm3": 5.74, "volume_Å3_per_atom": 10.3, "magnetic_order": "antiferromagnetic", "kind_of_order_is_decided_in_this_method": true, "net_moment_μB_per_formula_unit": 0.0, "dimensions_of_bonding": 3, "is_polar": true, "nearest_neighbours_Å": {"Ge–O": 1.88, "Mo–O": 1.93, "Fe–O": 1.99}, "neighbours": {"Fe": "6 O (4 at 1.99 and 2 at 2.07 Å) [FeO₆ octahedron, angles 76 to 100°]", "Ge": "6 O (2 at 1.88, 2 at 1.90 and 2 at 1.91 Å) [GeO₆ octahedron, angles 79 to 98°]", "Mo": "6 O (2 at 1.93, 2 at 1.96 and 2 at 2.00 Å) [MoO₆ octahedron, angles 76 to 100°]", "O1": "1 Ge at 1.90 Å, 1 Mo at 1.96 Å and 1 Fe at 1.99 Å", "O2": "1 Ge at 1.91 Å, 1 Mo at 1.93 Å and 1 Fe at 2.07 Å", "O3": "1 Ge at 1.88 Å, 1 Fe at 1.99 Å and 1 Mo at 2.00 Å"}, "shortest_distances_of_other_pairs_Å": {"Fe–Mo": 2.99, "Ge–Mo": 3.01, "Fe–Ge": 3.05}, "lowest_mixture_of_other_formulas": [{"formula": "GeO2", "space_group": "P4_2/mnm", "share_of_atoms": 0.333, "formation_energy_eV_per_atom": -1.917, "structure_is_from": "the Materials Project"}, {"formula": "Fe2Mo3O12", "space_group": "Pbcn", "share_of_atoms": 0.315, "formation_energy_eV_per_atom": -1.854, "structure_is_from": "the Materials Project"}, {"formula": "Fe2O3", "space_group": "R-3c", "share_of_atoms": 0.185, "formation_energy_eV_per_atom": -1.703, "structure_is_from": "the Materials Project"}, {"formula": "MoO2", "space_group": "P4_2/mnm", "share_of_atoms": 0.167, "formation_energy_eV_per_atom": -2.052, "structure_is_from": "the Materials Project"}], "energy_above_that_mixture_meV_per_atom": 13}, "notes_on_the_results": {"notes": ["Through its 6 O, Fe shares edges with 1 Ge and 1 Mo, and corners with 4 Ge and 4 Mo. Through its 6 O, Ge shares edges with 1 Fe and 1 Mo, and corners with 4 Fe and 4 Mo. Through its 6 O, Mo shares edges with 1 Fe and 1 Ge, and corners with 4 Fe and 4 Ge.", "The formation energy is relative to Fe's fitted energy, diamond Ge, Mo's fitted energy and O₂'s fitted energy.", "Occupations of the d shells' natural orbitals, out of 1 for each spin, with U = 2.5 eV on Fe and 2.7 eV on Mo: Fe, majority 1.00 × 2, 0.99 × 3 and minority 0.27, 0.24, 0.10, 0.09, 0.06; Mo, majority 0.96, 0.40, 0.38, 0.36, 0.35 and minority 0.37 × 2, 0.29, 0.28, 0.16.", "The electrons with a U may settle in several states, and this is the lowest that a search found in this cell."]}, "run_times": {"relaxation_and_ground_state": ["The learned potential PET-OMat, first guess at the structure, which DFT may not use (18 atoms): 8 s on 4 vCPUs (Intel Xeon).", "r²SCAN+U single point, 18 runs: from 8 s (18 atoms, 75 k-points, light settings) to 88 s (18 atoms, 200 k-points, spin-polarised) on 4 vCPUs, summing to 8.5 min.", "r²SCAN+U single point, 7 runs (36 atoms, spin-polarised): from 13 s (32 k-points, light settings) to 42 s (100 k-points) on 16 vCPUs (AMD EPYC), summing to 2.2 min.", "r²SCAN+U search for the lowest filling of the orbitals, 3 runs (spin-polarised, light settings): from 47 s (18 atoms, 18 k-points) to 78 s (18 atoms, 16 k-points) on 4 vCPUs, summing to 3.0 min.", "r²SCAN+U relaxation, 5 runs (spin-polarised): from 14 s (18 atoms, 75 k-points, 6 steps) to 75 s (18 atoms, 216 k-points, 8 steps) on 16 vCPUs (AMD EPYC), summing to 2.7 min.", "r²SCAN+U single point with band energies, 2 runs (36 atoms, 100 k-points, spin-polarised): 42 s (bands at 19 k-points) and 63 s (bands at 40 k-points) on 16 vCPUs (AMD EPYC).", "Together these used 2.6 vCPU-hours."]}}